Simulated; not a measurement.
{"formula": "Rb3AcPu2Te6", "space_group": "C2/m", "property": "electric field gradients and quadrupole couplings", "method": {"name": "r²SCAN+rVV10", "program": "dft", "known_error": "In our tests on 74 crystals, none a known magnet or with a U, 83 quadrupole couplings lay typically 10% from the measured ones, but small ones can be far off, and in four salts with nearly degenerate d orbitals Fe's Mössbauer splittings were mostly 1.6 to 3 times too large."}, "notes": ["The gradients are for atoms at rest. Vzz is the tensor's principal value of largest size. A coupling is the size of eQVzz/h, for the isotope's tabulated quadrupole moment Q (Stone, IAEA, INDC(NDS)-0833, 2021). A site's number counts its element's sites in the structure's order.", "Spin–orbit coupling is left out, which can move the gradients at and beside Pu and Te. In our tests it moved some heavy elements' by next to nothing, and Bi's in Bi₂Se₃ by over half.", "We haven't compared a gradient at Ac with measurement, so the known error doesn't cover it.", "The gradients are those of the magnetic state, whose order, uneven filling of the orbitals or slight distortion can give a site a gradient or an asymmetry that the structure's symmetry forbids. Where it makes a site's atoms differ, the largest is given. An NQR line leaves out the hyperfine field of that order, which would split it.", "The remaining notes are on the crystal's structure and ground state.", "A partly filled 5f shell has several states in r²SCAN, and a calculation can end in one that is up to 0.1 eV per atom above the lowest, with another gap and another ranking of the magnetic orders.", "r²SCAN+rVV10 can choose the wrong magnetic order, or give one to a crystal that really has none."], "caution": "The crystal's structure or ground state is in some doubt; see the notes after the results.", "structure": {"cell": {"a": 8.168, "b": 14.03, "c": 8.819, "beta": 107.91}, "sites": [["Rb", "2a", 0, 0, 0], ["Rb", "4g", 0, 0.3371, 0], ["Ac", "2d", 0, 0.5, 0.5], ["Pu", "4h", 0, 0.167, 0.5], ["Te", "4i", 0.2227, 0, 0.7068], ["Te", "8j", 0.2425, 0.3266, 0.7086]], "relaxed_in": "r²SCAN+rVV10", "starting_structure": "a calculated one from the Alexandria database"}, "values": {"sites": {"Rb1": {"Vzz_1e21_V_per_m2": -2.88, "asymmetry": 0.05, "Vzz_axis": "along c", "isotope": "87Rb", "quadrupole_coupling_size_MHz": 9.31, "highest_NQR_line_MHz": 4.66}, "Rb2": {"Vzz_1e21_V_per_m2": -2.67, "asymmetry": 0.04, "Vzz_axis": "at 44° to its shortest bond (to Te)", "isotope": "87Rb", "quadrupole_coupling_size_MHz": 8.63, "highest_NQR_line_MHz": 4.32}, "Ac": {"Vzz_1e21_V_per_m2": 8.03, "asymmetry": 0.04}, "Pu": {"Vzz_1e21_V_per_m2": null}, "Te1": {"Vzz_1e21_V_per_m2": -3.86, "asymmetry": 0.0}, "Te2": {"Vzz_1e21_V_per_m2": 2.74, "asymmetry": 0.73}}}, "ground_state": {"method": "r²SCAN+rVV10", "program": "dft", "energy_above_hull_meV_per_atom": 4, "magnetic_order": "ferromagnetic"}, "notes_on_the_results": {"notes": ["In 10²¹ V/m², Vzz comes out as +7.46 (asymmetry 0.46) at Pu. That isn't given as a value, since the f shell may be partly filled, and this calculation can't be relied on for which of its orbitals are filled.", "The remaining notes are on the crystal's structure and ground state.", "The ground state's moments on plutonium are the spins alone, without the orbital moments that spin–orbit coupling brings. The real moments on plutonium, and their order, may be quite different, or they may vanish.", "The gap depends on the magnetic order: on the k-points of the final runs in r²SCAN+rVV10, an order with opposed spins at +2.7 meV per Pu has a gap about 0.4 eV wider than the given order's.", "In r²SCAN+rVV10, a gap as narrow as this crystal's is often half the real one, or less."]}, "run_times": {"this_property": ["r²SCAN+rVV10 single point with electric field gradients (12 atoms, 100 k-points, spin-polarised): 3.7 min on 16 vCPUs (Intel Xeon)."]}}